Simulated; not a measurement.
{"formula": "Ba2MgHfSe5", "space_group": "Cmc2_1", "property": "spin–orbit splittings at the band edges", "method": {"name": "r²SCAN with spin–orbit coupling", "program": "dft", "known_error": "In our tests on 11 semiconductors with no atom heavier than tellurium, r²SCAN's split-off energies were typically 5% under the measured ones (in Carrier and Wei, arXiv:cond-mat/0403409), while its gaps are usually too narrow, and its spin splittings have had only one test against measurement (Sakano et al., arXiv:1205.3005)."}, "notes": ["The bands, and so the gap, were made self-consistent with spin–orbit coupling, with no atom moved.", "Coordinates of k are in the reciprocal axes of the conventional cell.", "The remaining notes are on the crystal's structure and ground state.", "The gap in r²SCAN+rVV10 is typically 20 to 30% too narrow, by our tests.", "With spin–orbit coupling a gap in r²SCAN+rVV10 is usually too narrow, so it needn't be nearer the real one than the gap without."], "caution": "Some of these results are doubtful; see the notes after them.", "values": {"r²SCAN_gap_without_the_coupling_eV": 1.2, "r²SCAN_gap_with_the_coupling_eV": 1.08, "valence_top_at": "near k = (0.01, 0.01, 0)", "conduction_bottom_at": "zone-boundary point k = (0, 1, 0)", "valence_spin_splitting_meV": 6, "valence_spin_splitting_coefficient_α_eV_Å": 0.15, "conduction_spin_splitting_meV": 0, "conduction_spin_splitting_coefficient_α_eV_Å": "under 0.05"}, "structure": {"cell": {"a": 4.162, "b": 18.431, "c": 13.273}, "sites": [["Ba", "4a", 0, 0.1082, 0], ["Ba", "4a", 0, 0.1298, 0.3763], ["Mg", "4a", 0, 0.443, 0.2364], ["Hf", "4a", 0, 0.2113, 0.6659], ["Se", "4a", 0, 0.0653, 0.629], ["Se", "4a", 0, 0.2828, 0.0333], ["Se", "4a", 0, 0.3051, 0.3032], ["Se", "4a", 0, 0.3513, 0.6833], ["Se", "4a", 0, 0.4979, 0.9041]], "relaxed_in": "r²SCAN+rVV10", "starting_structure": "a calculated one from the Alexandria database"}, "ground_state": {"method": "r²SCAN+rVV10", "program": "dft", "energy_above_hull_meV_per_atom": 45, "magnetic_order": "none"}, "notes_on_the_results": {"notes": ["Without the coupling, the valence edge at Γ has three levels within 97 meV. With it, the second pair of levels there lies 77 meV lower than the first, and the third 322 meV lower. The closest fit to one threefold level has a split-off energy of 275 meV. That doesn't count as a value, since without the coupling another level lies only 190 meV beyond them, and may be among those pairs.", "Without the coupling, the conduction edge isn't a threefold level that lies clear of the other bands, so it gets no split-off energy.", "Spins at the valence edge: the band's two branches lie 6.0 meV apart. The edge lies 0.022 Å⁻¹ from Γ, where time reversal makes them meet, and 1.4 meV higher than the band there. Near Γ they part by 2αk, with a linear coefficient α of 0.15 eV Å across [0 0 1] and next to nothing along it. The spins turn the opposite way to k as k goes round the point, in Dresselhaus's pattern. Their component along any one axis makes up at most 81% of their squared length, with each direction of k weighted by its splitting squared. But the spin–orbit field that splits the branches keeps less to one axis than the spins do, since they follow it more fully along some axes than along others. The field's share, which is the largest α² over the sum of α² along α's three principal axes, is 54%, and counts as the overall share. Rashba's pattern makes up 10% of the spins' squared length, with the same weights.", "Spins at the conduction edge: the band's two branches lie within 1 meV of each other. Near the zone-boundary point k = (0, 1, 0) they have no splitting that is linear in k, or one with a coefficient under 0.05 eV Å. The fit gives about 0.040, which is too small to be resolved here.", "The remaining notes are on the crystal's structure and ground state.", "The ground state's band edges weren't searched for again with spin–orbit coupling, so its gap with that may be too wide."]}, "run_times": {"this_property": ["r²SCAN single point, 2 runs (18 atoms): 20 s (20 k-points) and 58 s (80 k-points) on 4 vCPUs (AMD EPYC).", "r²SCAN single point with band energies (18 atoms, 20 k-points, bands at 48 k-points): 24 s on 16 vCPUs (AMD EPYC).", "r²SCAN single point with band energies (18 atoms, 20 k-points, bands at 8 k-points): 29 s on 4 vCPUs (AMD EPYC).", "r²SCAN+SOC single point with band energies (18 atoms, 20 k-points, with a search for the band edges over many further k-points): 2.3 min on 16 vCPUs (AMD EPYC).", "Together these used 50 vCPU-minutes."]}}